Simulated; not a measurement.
{"formula": "CaCo2GeP", "space_group": "I4mm", "property": "plasma frequency and Fermi velocity", "method": {"name": "r²SCAN", "program": "The DFT code and BoltzTraP2 26.3.1", "known_error": "In our tests on 28 metals, its plasma frequencies missed the measured ones by 13% in the median and were mostly too high, most of all in the magnets Fe and FeSn, at 1.7 and 2.6 times the measured."}, "notes": ["BoltzTraP2 interpolated the bands from 1555 irreducible k-points. The sums over the Fermi surface are at 300 K, without spin–orbit coupling, averaged over magnetic domains. The plasma frequency is Drude's, unscreened. All electrons are taken to have one mean free path λ, which isn't calculated. Correlations that make electrons heavier are left out.", "These are the figures of the magnetic order that is given, and can change much with that order.", "The remaining notes are on the crystal's structure and ground state.", "r²SCAN can give a metal moments that are too large, or that the real one lacks, and can choose the wrong order."], "caution": "The crystal's structure or ground state is in some doubt; see the notes after the results.", "structure": {"cell": {"a": 3.881, "c": 9.962}, "sites": [["Ca", "2a", 0, 0, 0], ["Co", "4b", 0, 0.5, 0.2387], ["Ge", "2a", 0, 0, 0.3671], ["P", "2a", 0, 0, 0.6337]], "relaxed_in": "r²SCAN", "starting_structure": "a calculated one from the Open Quantum Materials Database"}, "values": {"plasma_frequency_eV": 3.42, "rms_fermi_velocity_1e5_m_per_s": 3.79, "resistivity_times_mean_free_path_1e-16_ohm_m2": 17.0, "lowest_plasma_frequency_eV": 3.27, "highest_plasma_frequency_eV": 3.69, "resistivity_times_mean_free_path_along_best_axis_1e-16_ohm_m2": 16.1, "resistivity_times_mean_free_path_along_worst_axis_1e-16_ohm_m2": 17.4}, "ground_state": {"method": "r²SCAN", "program": "dft", "energy_above_hull_meV_per_atom": 0, "magnetic_order": "antiferromagnetic", "kind_of_order_is_decided_in_this_method": false}, "notes_on_the_results": {"notes": ["The plasma frequency is 3.27 eV in the ab plane and 3.69 along c, with a root mean square of 3.42. On their own k-mesh, these sums have 0.47 states per eV and atom at the Fermi level.", "The resistivity times λ is 17.4 × 10⁻¹⁶ Ω m² in the ab plane and 16.1 along c, with a harmonic mean of 17.0.", "The remaining notes are on the crystal's structure and ground state.", "The magnetic order is undecided, since the lowest states are too close to rank with confidence.", "In its magnetic order, a distortion strains the crystal by up to 1.2%, which is averaged out in the structure that is given."]}, "run_times": {"this_property": ["r²SCAN single point with band energies, 9 runs (10 atoms, 600 k-points, spin-polarised): from 39 s (bands at 100 k-points) to 62 s (bands at 620 k-points) on 16 vCPUs (AMD EPYC), summing to 7.8 min.", "BoltzTraP2, band interpolation and Boltzmann transport, 4 runs (10 atoms, 12 bands): from 6 s (100 irreducible k-points) to 17 s (1,555 irreducible k-points) on 4 vCPUs (AMD EPYC), summing to 36 s.", "Together these used 2.1 vCPU-hours."]}}